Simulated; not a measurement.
{"formula": "Co4SnSe8", "space_group": "F-43m", "property": "electronic permittivity and Born charges", "method": {"name": "HSE06 perturbation theory, with the ions held, on the structure from r²SCAN", "program": "dft", "known_error": "In our tests of HSE06 on 19 crystals without moments, the electronic permittivity was typically 2% from the measured one, and at worst 35% too low."}, "notes": ["The structure's stability wasn't tested in HSE06.", "The values leave out spin–orbit coupling.", "The remaining notes are on the crystal's structure and ground state.", "With spin–orbit coupling a gap in r²SCAN is usually too narrow, so it needn't be nearer the real one than the gap without."], "caution": "Some of these results are doubtful; see the notes after them.", "structure": {"cell": {"a": 10.283}, "sites": [["Co", "16e", 0.3809, 0.3809, 0.3809], ["Sn", "4a", 0, 0, 0], ["Se", "16e", 0.1432, 0.1432, 0.1432], ["Se", "16e", 0.6081, 0.6081, 0.6081]], "relaxed_in": "r²SCAN", "starting_structure": "a calculated one from the Alexandria database"}, "values": {"electronic_permittivity": null, "refractive_index": null, "principal_refractive_indices": null, "birefringence": null, "reflectance_below_the_gap": null, "electronic_polarisability_Å3_per_formula_unit": null, "electronic_permittivity_tensor": null, "born_charges_e": null}, "ground_state": {"method": "r²SCAN", "program": "dft", "energy_above_hull_meV_per_atom": 32, "magnetic_order": "none"}, "notes_on_the_results": {"notes": ["The numbers that follow are only as calculated, and are too unsure to count as results. The response to a field didn't converge with the k-points of our usual mesh, and no finer one was run. The DFT code puts the error of ε∞ at 4.1.", "Electronic permittivity ε∞, with the ions held: 12.96. Well below the gap and above the vibrations, the mean gives a refractive index of 3.600.", "Born charges in e, as means over directions: Co +0.70 (principal values −0.20, −0.20 and +2.50), Sn +2.48, Se1 −1.11, Se2 −0.21 (principal values −0.60, −0.60 and +0.58).", "Where the gap without exact exchange is narrow or closed, as it is here, HSE06's electronic permittivity can be far off.", "The remaining notes are on the crystal's structure and ground state.", "At its size, the gap in r²SCAN is typically 20 to 40% too narrow, by our tests, and can be under half the real one."]}, "run_times": {"this_property": ["HSE06 single point (13 atoms, 3×3×3 k-mesh): 30 s on 16 vCPUs (Intel Xeon).", "HSE06 DFPT permittivity and Born charges with their ground state (13 atoms, 3×3×3 k-mesh, 6×6×6 k-mesh for the field's response in a reduced basis, 2×2×2 k-mesh for the exact exchange in that response): 18 min on 32 vCPUs (Intel Xeon).", "Together these used 9.6 vCPU-hours."]}}